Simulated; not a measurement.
{"formula": "Ba4RhO6", "space_group": "I4/mmm", "property": "electric field gradients and quadrupole couplings", "method": {"name": "r²SCAN", "program": "dft", "known_error": "In our tests on 74 crystals, none a known magnet or with a U, 83 quadrupole couplings lay typically 10% from the measured ones, but small ones can be far off, and in four salts with nearly degenerate d orbitals Fe's Mössbauer splittings were mostly 1.6 to 3 times too large."}, "notes": ["The gradients are for atoms at rest. Vzz is the tensor's principal value of largest size. A coupling is the size of eQVzz/h, for the isotope's tabulated quadrupole moment Q (Stone, IAEA, INDC(NDS)-0833, 2021). A site's number counts its element's sites in the structure's order.", "The gradients are those of the magnetic state, whose order, uneven filling of the orbitals or slight distortion can give a site a gradient or an asymmetry that the structure's symmetry forbids. Where it makes a site's atoms differ, the largest is given. An NQR line leaves out the hyperfine field of that order, which would split it.", "The remaining notes are on the crystal's structure and ground state.", "Without a U, r²SCAN can turn an insulating oxide or halide with moments into a metal.", "r²SCAN can give a metal moments that are too large, or that the real one lacks, and can choose the wrong order."], "caution": "Some of these results are doubtful; see the notes after them.", "values": {"sites": {"Ba1": {"Vzz_1e21_V_per_m2": -2.5, "asymmetry": 0.0, "isotope": "137Ba", "quadrupole_coupling_size_MHz": 14.3, "highest_NQR_line_MHz": 7.13}, "Ba2": {"Vzz_1e21_V_per_m2": -0.92, "asymmetry": 0.0, "isotope": "137Ba", "quadrupole_coupling_size_MHz": 5.26, "highest_NQR_line_MHz": 2.63}, "Rh": {"Vzz_1e21_V_per_m2": -7.49, "asymmetry": 0.0}, "O1": {"Vzz_1e21_V_per_m2": 14.0, "asymmetry": 0.05, "Vzz_axis": "at right angles to c (towards a neighbouring Rh)", "isotope": "17O", "quadrupole_coupling_size_MHz": 8.7, "highest_NQR_line_MHz": 2.61}, "O2": {"Vzz_1e21_V_per_m2": 9.57, "asymmetry": 0.0, "Vzz_axis": "along c (towards a neighbouring Rh)", "isotope": "17O", "quadrupole_coupling_size_MHz": 5.92, "highest_NQR_line_MHz": 1.78}, "O3": {"Vzz_1e21_V_per_m2": -0.49, "asymmetry": 0.0, "Vzz_axis": "along c (towards a neighbouring Ba)", "isotope": "17O", "quadrupole_coupling_size_MHz": 0.304, "highest_NQR_line_MHz": 0.091}}}, "structure": {"cell": {"a": 3.984, "c": 24.274}, "sites": [["Ba", "4e", 0, 0, 0.1941], ["Ba", "4e", 0, 0, 0.4203], ["Rh", "2a", 0, 0, 0], ["O", "4c", 0, 0.5, 0], ["O", "4e", 0, 0, 0.0847], ["O", "4e", 0, 0, 0.3051]], "relaxed_in": "r²SCAN", "starting_structure": "a calculated one, made by putting other elements into a structure from the Materials Project or the Crystallography Open Database and relaxing it with the learned potential PET-OMat"}, "ground_state": {"method": "r²SCAN", "program": "dft", "energy_above_hull_meV_per_atom": 15, "magnetic_order": "ferromagnetic", "kind_of_order_is_decided_in_this_method": false}, "notes_on_the_results": {"notes": ["By Löwdin's projections, O1's p orbital along the axis of Vzz holds 1.43 electrons, and the two across it 1.73 each on average; O2's p orbital along the axis of Vzz holds 1.49 electrons, and the two across it 1.72 each on average; O3's p orbital along the axis of Vzz holds 1.66 electrons, and the two across it 1.66 each on average. These counts move charge from anions to cations, so they compare only between sites with like neighbours, and to about 0.03 electron. In our tests such counts followed large changes of a gradient, but not always those of about 10%.", "At Ba1, Ba2 and Rh, a coarser mesh of k-points may change the gradient by up to a quarter, or by 0.04 × 10²¹ V/m² where it is small.", "The remaining notes are on the crystal's structure and ground state.", "The crystal lies 15 meV per atom above another structure of this formula, one built by analogy with a form of Sr₄RhO₆, in space group R-3c.", "The magnetic order is undecided, since the lowest states are too close to rank with confidence.", "The ground state leaves out spin–orbit coupling, which is strong on Rh, and can change or remove the moments, and with them the order and any gap."]}, "run_times": {"this_property": ["r²SCAN single point with electric field gradients, 2 runs (11 atoms, spin-polarised): 19 s (484 k-points) and 40 s (1,024 k-points) on 16 vCPUs (AMD EPYC).", "r²SCAN single point (11 atoms, 484 k-points, spin-polarised): 28 s on 16 vCPUs (AMD EPYC).", "Together these used 23 vCPU-minutes."]}}